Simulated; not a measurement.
{"formula": "Tl3LaO6", "space_group": "P2_1/m", "property": "refractive index and optical absorption", "method": {"name": "r²SCAN by independent particles, moved to HSE06's gap, without excitons, local fields, phonons or spin–orbit coupling", "program": "dft", "known_error": "In our tests on 54 crystals with direct gaps over 1.2 eV, it missed the refractive index measured below the gap by 3% on average, while Abbe numbers were about a quarter too high, and absorption near the edge was often only half the measured."}, "notes": ["If p, d or f levels of Tl form a band edge, spin–orbit coupling mixes them, which can shrink the spread between polarisations. r²SCAN misplaces the f levels of La, so the transitions from or to them are unreliable.", "The onsets share the error of HSE06's gap. In our tests on 150 semiconductors to which it gave 1 to 4 eV, HSE06 missed the measured gap by 0.3 eV on average, and was up to about 1 eV too narrow in ionic ones."], "caution": "Some of these results are doubtful; see the notes after them.", "structure": {"cell": {"a": 9.359, "b": 3.481, "c": 9.327, "beta": 108.88}, "sites": [["Tl", "2e", 0.01, 0.25, 0.1806], ["Tl", "2e", 0.33, 0.25, 0.9514], ["Tl", "2e", 0.5907, 0.25, 0.6682], ["La", "2e", 0.1951, 0.25, 0.5604], ["O", "2e", 0.1005, 0.25, 0.9638], ["O", "2e", 0.2528, 0.25, 0.302], ["O", "2e", 0.5542, 0.25, 0.8956], ["O", "2e", 0.5905, 0.25, 0.422], ["O", "2e", 0.7756, 0.25, 0.224], ["O", "2e", 0.9505, 0.25, 0.6033]], "relaxed_in": "r²SCAN", "starting_structure": "a calculated one from the Alexandria database"}, "values": {"refractive_index_at_long_wavelengths": 2.45, "electronic_permittivity": 6.02, "refractive_index_at_589_nm": 2.7, "refractive_index_at_589_nm_by_polarisation": {"at 14° from a": 2.59, "at 33° from c": 2.76, "along b": 2.76}, "birefringence_at_long_wavelengths": 0.094, "birefringence_at_589_nm": 0.173, "abbe_number": null, "onset_of_direct_absorption_at_1_per_μm_eV": 1.49, "onset_above_band_gap_eV": 0.22, "onset_of_direct_absorption_at_10_per_μm_eV": 2.56, "direct_absorption_at_589_nm_per_μm": 4.5, "efficiency_of_an_ideal_solar_cell_0.5_μm_thick_by_direct_absorption_percent": 24.7}, "ground_state": {"method": "r²SCAN", "program": "dft", "energy_above_hull_meV_per_atom": 41, "magnetic_order": "none"}, "notes_on_the_results": {"notes": ["Every transition is moved up by 0.72 eV, which makes the least direct gap 1.47 eV, as in HSE06. The band gap in HSE06 is 1.26 eV, and without phonons nothing is absorbed between the two.", "The transition across r²SCAN's least direct gap, at Γ, is allowed: its Kane energy 2|p|²/m is 1.23 eV, as a mean over polarisations.", "Some polarisation reaches 1 per μm at 1.47 eV, and at 1.89 eV all of them do, a spread of 0.42 eV. The first polarisation lies at 19° from a and the last at 41° from c, 87° apart.", "Up to 8 eV, the mean ε₂, smoothed by 0.1 eV, has peaks of 5.1 at 6.7 eV and 4.8 at 7.7 eV.", "Light of 589 nm lies above the direct gap, so the index there is the real part of a complex one, which we haven't tested and which can change fast with the wavelength. The mean index rises by 0.0154 from 656 to 486 nm, for an Abbe number of 110.3, which doesn't count, since the crystal absorbs at or near those wavelengths.", "Sunlight (AM1.5G) offers 36.9 mA/cm² above the band gap of 1.26 eV, of which a film 500 nm thick on a mirror, with no reflection at its front, absorbs 27.9 by direct transitions. With only the radiative loss of a perfect absorber with that gap, a film's efficiency would be 24.7%.", "The remaining notes are on the crystal's structure and ground state.", "At its size, the gap in r²SCAN is typically 20 to 40% too narrow, by our tests, and can be under half the real one."]}, "run_times": {"this_property": ["HSE06 single point with band energies (20 atoms, 70 k-points, bands at 8 k-points): 37 s on 16 vCPUs (AMD EPYC).", "r²SCAN single point with independent-particle optics (20 atoms, 120 k-points, 172 bands, k·p interpolation between the k-points): 40 s on 16 vCPUs (AMD EPYC).", "r²SCAN single point with independent-particle optics (20 atoms, 120 k-points, 1 k-point for the optics, 51 empty bands): 15 s on 16 vCPUs (AMD EPYC).", "Together these used 25 vCPU-minutes."]}}